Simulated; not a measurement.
{"formula": "BaLu2O4", "space_group": "Pnma", "property": "Seebeck coefficient against doping and temperature", "of": {"carriers": "electrons"}, "method": {"name": "Boltzmann equation at a constant relaxation time, on HSE06's bands with spin–orbit coupling, as our own script fitted them to its levels and r²SCAN's", "program": "The DFT code and BoltzTraP2 26.3.1"}, "notes": ["BoltzTraP2 interpolated the bands from 147 k-points that symmetry leaves distinct, and misses further points near the edges by about 2 meV.", "Each mass is that of one parabolic band with as many electrons and the same conductivity or Seebeck coefficient.", "The values without an axis are for grains of all orientations side by side.", "While one sign of carrier conducts, the coefficient depends on how the relaxation time changes with energy, and not on its length. The second set of values has scattering in proportion to the density of states, which in doped crystals missed measurements by more, nearly always falling short, and sometimes had the wrong sign.", "The highest power factor is sought among the dopings of 10¹⁷ to 10²¹ per cm³ that give the coefficient the carriers' own sign, and leave the Fermi level within 0.5 eV of the gap.", "Doping only moves the Fermi level in the static crystal's bands, which is crude at 10²¹ per cm³. Phonon drag and polarons are left out, and whether the crystal can be so doped or so heated isn't calculated.", "The remaining notes are on the crystal's structure and ground state.", "The gap in r²SCAN is typically 20 to 30% too narrow, by our tests."], "caution": "Some of these results are doubtful; see the notes after them.", "values": {"net_doping_per_cm3": [1e+18, 1e+19, 1e+20, 1e+21], "seebeck_coefficient_microvolt_per_K": {"300 K": [-439, -246, -88, -19], "600 K": [-531, -334, -153, -40], "900 K": [-584, -387, -198, -61]}, "seebeck_coefficient_with_scattering_by_density_of_states_microvolt_per_K": {"300 K": [-390, -201, -60, -5], "600 K": [-481, -286, -113, -16], "900 K": [-533, -336, -152, -26]}, "seebeck_coefficient_by_axis_microvolt_per_K": {"a": {"300 K": [-437, -244, -86, -6], "600 K": [-526, -329, -147, -17], "900 K": [-574, -376, -185, -30]}, "b": {"300 K": [-440, -247, -89, -25], "600 K": [-532, -336, -155, -49], "900 K": [-588, -391, -203, -72]}, "c": {"300 K": [-438, -245, -87, -8], "600 K": [-530, -333, -152, -22], "900 K": [-581, -384, -194, -39]}}, "conductivity_over_relaxation_time_1e18_per_ohm_m_s": {"300 K": [0.049, 0.49, 4.7, 40], "600 K": [0.048, 0.48, 4.7, 39], "900 K": [0.047, 0.46, 4.6, 39]}, "conductivity_over_relaxation_time_by_axis_1e18_per_ohm_m_s": {"a": {"300 K": [0.027, 0.27, 2.5, 16], "600 K": [0.026, 0.26, 2.5, 15], "900 K": [0.024, 0.24, 2.3, 14]}, "b": {"300 K": [0.086, 0.86, 8.5, 79], "600 K": [0.085, 0.85, 8.5, 80], "900 K": [0.084, 0.84, 8.4, 80]}, "c": {"300 K": [0.033, 0.33, 3.2, 24], "600 K": [0.032, 0.32, 3.1, 23], "900 K": [0.031, 0.31, 3.0, 22]}}, "fermi_level_above_the_conduction_band_bottom_eV": {"300 K": [-0.07, 0.0, 0.11, 0.5], "600 K": [-0.19, -0.06, 0.09, 0.49], "900 K": [-0.33, -0.15, 0.06, 0.48]}, "conductivity_mass_in_electron_masses": {"300 K": [0.58, 0.58, 0.59, 0.71], "600 K": [0.59, 0.59, 0.6, 0.72], "900 K": [0.61, 0.61, 0.62, 0.73]}, "seebeck_mass_in_electron_masses": {"300 K": [0.66, 0.66, 0.67, 0.63], "600 K": [0.67, 0.67, 0.68, 0.66], "900 K": [0.67, 0.67, 0.68, 0.69]}, "highest_power_factor_over_relaxation_time_1e10_W_per_m_K2_s": {"300 K": 3.9, "600 K": 11, "900 K": 20}, "doping_at_that_power_factor_per_cm3": {"300 K": 5e+19, "600 K": 1e+20, "900 K": 2e+20}, "seebeck_coefficient_at_that_power_factor_microvolt_per_K": {"300 K": -128, "600 K": -130, "900 K": -140}, "gap_of_these_bands_eV": 4.67}, "structure": {"cell": {"a": 10.299, "b": 3.379, "c": 11.93}, "sites": [["Ba", "4c", 0.2463, 0.25, 0.1499], ["Lu", "4c", 0.0724, 0.25, 0.3897], ["Lu", "4c", 0.0782, 0.25, 0.8921], ["O", "4c", 0.07, 0.25, 0.5738], ["O", "4c", 0.2908, 0.25, 0.8461], ["O", "4c", 0.3866, 0.25, 0.5179], ["O", "4c", 0.4804, 0.25, 0.2825]], "relaxed_in": "r²SCAN", "starting_structure": "a calculated one from the Materials Project"}, "ground_state": {"method": "r²SCAN", "program": "dft", "energy_above_hull_meV_per_atom": 0, "magnetic_order": "none"}, "notes_on_the_results": {"notes": ["The bands are r²SCAN's, corrected by a fit to HSE06's own levels at 50 k-points. Near the edges the fit misses a point that is left out of it by about 9 meV, on average.", "The bands have a gap of 4.67 eV, against a gap of 3.40 eV in r²SCAN with spin–orbit coupling.", "Within 0.3 eV of their bottom, the conduction bands have minima at Γ (one valley). Near the valence band's top the fit misses one of HSE06's own levels by 36 meV.", "The remaining notes are on the crystal's structure and ground state.", "Learned potentials relaxed some other structures of this formula and put them higher, and DFT didn't calculate them, so one may still be lower."], "on_the_method": {"known_error": "In our only tests with gaps over 1 eV in r²SCAN, on three oxides and TiCoSb, whose gaps reach 2.2 eV, it fell short of all 14 measured coefficients, typically by a third."}}, "run_times": {"this_property": ["r²SCAN+SOC single point with band energies, 8 runs (28 atoms, 24 k-points): from 38 s (bands at 8 k-points) to 81 s (bands at 33 k-points) on 16 vCPUs (AMD EPYC), summing to 7.7 min.", "Gaussian-process model of a hybrid's correction to the bands, 4 runs: 1 to 3 s each on 4 vCPUs, summing to 7 s.", "HSE06+SOC single point with band energies, 7 runs (28 atoms, 12 k-points, bands at 6 k-points, light settings): 3.5 to 4.5 min each on 32 vCPUs (AMD EPYC), summing to 29 min.", "BoltzTraP2, band interpolation and Boltzmann transport (28 atoms, 32 bands, 147 irreducible k-points): 6 s on 4 vCPUs (AMD EPYC).", "BoltzTraP2, band interpolation and search for valleys (28 atoms, 32 bands, 147 irreducible k-points): 2 s on 4 vCPUs (AMD EPYC).", "Together these used 17 vCPU-hours."]}}